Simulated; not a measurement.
{"title": "FNO breaking the last Si–O back bond of (*O)SiF₃, on amorphous SiO₂ with 4.1 OH per nm² (after 2 HF), at site 1", "sort": "cleavage of the last back bond", "process": "chemical etching, by neutral molecules or atoms in a vacuum, with no ions, light or solvent", "equation": "(*O)SiF₃ + FNO(g) → *ONO + SiF₄(g)", "notation": "A star marks an atom that is bound to the rest of the solid, a dot a dangling bond, and (g) one molecule or atom in the gas.", "surface": "amorphous SiO₂ with 4.1 OH per nm². On the reacting Si atom, F took the place of OH. The surface had already been through (*O)₃SiF + HF(g) → (*O)₂SiF₂ + *OH. Then came (*O)₂SiF₂ + HF(g) → (*O)SiF₃ + *OH. Each earlier step gave the lowest such product that a search found, whatever its barrier. The values are those of this slab's site 1 alone, and a glass's other sites can differ widely, even with the same formula.", "molecules": ["FNO, nitrosyl fluoride"], "series": [{"series": "A molecule breaks one of a surface atom's bonds (the proton's relay: none; the surface: amorphous SiO₂ with 4.1 OH per nm²; the site: 1; the bond: to *O (a back bond); the atom's end groups: F₃; the atom's bonds to the solid: 1; the earlier steps: 2 × HF)", "what_changes": "the etchant", "here": "FNO"}, {"series": "A molecule breaks one of a surface atom's bonds (the etchant: FNO; the proton's relay: none; the atom's end groups: F₃; the atom's bonds to the solid: 1; the earlier steps: 2 × HF; the kind of bond: one to the solid)", "what_changes": "the surface and its site", "here": "amorphous SiO₂ with 4.1 OH per nm²; site 1; (*O)SiF₃; bond to *O (a back bond)"}, {"series": "A molecule breaks one of a surface atom's bonds (the etchant: FNO; the proton's relay: none; the surface: amorphous SiO₂ with 4.1 OH per nm²; the site: 1; the atom's end groups at first: F; the kind of bond: one to the solid; the earlier steps' gas: HF)", "what_changes": "the number of earlier steps on that atom", "here": "2, (*O)SiF₃, bond to *O (a back bond)"}], "method": {"slab": "The slab was cut from a glass that the learned potential PET-MAD-S 1.6 quenched from the melt, and that r²SCAN+rVV10 relaxed to zero stress. Its lower part is held, and the cut bonds there are capped with H or OH. That potential chose which silanols to condense, and annealed the top, and r²SCAN+rVV10 then chose among several forms. For this record DFT relaxed all but the 34 held atoms of the slab's 104 (Si₂₉H₁₃O₅₉F₃), in a periodic cell of 12.05 by 12.04 Å at 91° (1.45 nm²) that is 25 Å high. The cell's sides and the held atoms' places were set beforehand, with our DFT code, another plane-wave PAW code.", "dft": "Plane-wave PAW DFT in VASP 6.6.1, with a cutoff of 500 eV, the Γ point alone, Gaussian smearing of 0.01 eV and a dipole correction. Each gas is one molecule in a box, at the same cutoff. The PAW datasets are VASP's F_GW_new, H_GW, N_GW_new, O_GW_new and Si, whose projectors are applied in real space on slabs. Structures were converged on r²SCAN+rVV10's own forces, to 0.03 eV/Å unless a doubt says otherwise, by our optimiser, in which a learned potential only chooses the next point. Each energy is then a single point from a fresh start, with its total moment held at a whole number. Where a closed shell on a slab had orbitals that polarise easily, or a narrow gap, a start with opposed moments was tried too, and a triplet if that won, if the gap was narrow or, in r²SCAN+rVV10, if one atom had filled and empty levels close together. A molecule with a small gap was tried at other total moments. Other methods began from r²SCAN+rVV10's moments, and on a slab kept an open shell's total. The lowest state is given, and that search can miss a lower one. The values in HSE06-D3(BJ), rev-vdW-DF2 and RPBE are such single points on r²SCAN+rVV10's structures, and not those methods' own minima or saddles. RPBE has no dispersion term, so can put a state that dispersion binds, as it does a large adsorbed molecule, far too high. Short launches in RPBE start each run, seed its spins, and print the charges of r²SCAN+rVV10's orbitals, which they then hold still. Their energies and forces, of which VASP can warn, aren't used. HSE06's exact exchange is on VASP's coarser grid (PRECFOCK = Fast), which by an estimate puts about 1% of such cases off by 0.02 to 0.05 eV, or over 10% of a small value.", "search": "Paths were searched with the potential PET-MAD (PET-MAD-S 1.6, learned from r²SCAN without spin), with D3(BJ) added. From 1 choice of reacting atoms it relaxed 181 poses with the bonds half made, tried to climb from 16 of them to saddles, and drove the bonds from 16 other starts, and found 13 paths, repeats included. 4 of the lowest paths were then tried in DFT. The record gives one that runs downhill from the gas if there is one, and otherwise the lowest, preferring those without side reactions. Each saddle has a negative curvature in DFT, and was followed down on both sides. A lower path, or another reaction altogether, may exist. Any barrier between the gas and the path's start wasn't searched for in DFT. Beside those counts, a second search from 29 new starts, with another learned potential, offered DFT two further paths. The path that is given came from it. Paths that begin after some other reaction were refused. That was so for 7 of the first search's tries, so another reaction may come first. The lowest product was also sought by a second search, from new starts.", "clusters": "A value “on a cluster” is the slab's in HSE06-D3(BJ), plus the named method's less HSE06-D3(BJ)'s on H3F4NO2Si2, which is cut from each structure around the reacting atoms, with H on its 3 cut bonds. A gas is its own cluster. Those runs are PySCF's, all-electron and scalar-relativistic (X2C), with density fitting and no counterpoise correction. The functionals are in x2c-TZVPPall with added diffuse functions, and the VV10 and rVV10 terms are evaluated on densities that were converged without them. CCSD(T) is on restricted Hartree–Fock orbitals in x2c-TZVPPall, with a frozen core, and without the empty natural orbitals that MP2 and HSE06 hardly fill. MP2 adds those orbitals and the step to x2c-QZVPPall with diffuse functions, without extrapolating. Whatever the cluster leaves out, such as most of a molecule's binding by dispersion, stays the hybrid's. As a test of the cut, the change from r²SCAN+rVV10 to HSE06-D3(BJ) in the barrier differs by 0.03 eV between cluster and slab, or 8% of that value. In six steps of deposition, ωB97M-V's values on a cluster lay a mean 0.07 eV (6%) from its values on the whole slab in our DFT code, mostly binding more, and 0.19 eV (25%) for one adsorption.", "zero_point_terms": "They are harmonic, from the vibrations of 9 atoms at and around the reacting bonds, with all the others held. DFT's are from central differences of 0.03 Å, which soften the turning of an X–H, so that a free H₂'s or HF's reads up to about 200i cm⁻¹. "}, "known_errors": ["Where 17 saddles from the same search were set against experiments, mostly for small molecules on silicon and metals, r²SCAN+rVV10's energy from the gas was off by 0.38 eV on average (70% of their mean size), and too low in 16. Against seven measured activation energies of eliminations from silanes, halodisilanes and germanes in the gas, r²SCAN+rVV10 with zero-point terms was off by 0.18 eV on average (8%), and missed our mark on the changes between like reactions (0.28 eV off, or about 100% of their mean size). On those molecules ωB97M-V (7%) and CCSD(T) (5%) met our marks. The highest step of one atom's removal didn't predict the measured activation energies of eight whole etches of Si and SiO₂, and missed our mark. Three of those, all by halogens or their atoms, had a stage for which no path to a stable product was found, and the other five were off by 0.8 eV on average (about 80%). These checks, and any counts of repeated searches, are from calculations in our DFT code, another code. The quickest 26 of 28 steps that were searched afresh in both codes had the same sort of outcome, though in one a search found only a part of the path. Their r²SCAN+rVV10 barriers and other energies differed by a mean 0.018 eV (under 2%), and by at most 0.05 eV but for two reaction energies (0.13 and 0.28 eV), whose searches probably found different products. The other 2 weren't compared.", "In a random 44 steps with a whole barrier, a harder search from another seed moved that by a mean 0.04 eV (3%), and lowered no highest saddle by over 0.05 eV, but in two it found only a barrier 0.3 or 0.5 eV (5 or 48%) higher. Of eight with a partial or stray path, it lowered one by 1.05 eV (75% of those barriers' mean). Of 11 with no barrier, it gave a saddle in one. ", "Energies are electronic ones, extrapolated to no smearing, with no zero-point, thermal or entropy terms and no spin–orbit coupling. They hold for this slab and coverage, and the slab's size wasn't varied for this case.", "A surface that earlier steps prepared may not be in its lowest form. "], "doubts": ["In this step both of the molecule's halves form new bonds. A step in which one atom is taken and the rest escapes as a radical wasn't searched, and may be easier.", "This is one patch of 1.5 nm² of one glass, whose sites differ from each other and from other patches'. It has strained small rings, and hollows about 5 Å deep."], "reacting_bonds": {"mechanism_searched": "The reacting Si atom gains F, and the O atom from which it parts gains NO.", "site_and_mechanism": "directly", "bonds_to_form": ["Si74–F105", "O78–N106"], "bonds_to_break": ["F105–N106", "Si74–O78"]}, "outcome": "Two saddles were found on the path. The step's largest rise is from intermediate 2 to the products apart.", "values": [{"quantity": "barrier", "definition": "The energy of saddle 1 less that of the path's start. It's the path's largest rise from a minimum to a later saddle. Each method takes its own largest such value, among the sound states that it calculated, so in RPBE and ωB97M-V on a cluster it's from the path's start to saddle 2.", "eV": {"r²SCAN+rVV10": 0.35, "CCSD(T) on a cluster": 0.39, "HSE06-D3(BJ)": 0.43, "rev-vdW-DF2": 0.38, "RPBE": 0.52, "ωB97M-V on a cluster": 0.38}, "agreement": "The slab's 3 methods with dispersion span 0.08 eV, or 23% of r²SCAN+rVV10's value.", "zero_point_term_to_add_eV": {"r²SCAN+rVV10": 0.0}}, {"quantity": "saddle's energy from the gas", "definition": "The energy of saddle 1 less that of the reactants apart. It's negative where the saddle lies below the gas's level. Each method takes its own largest such value, among the sound states that it calculated, so in RPBE and ωB97M-V on a cluster it's from the reactants apart to saddle 2.", "eV": {"r²SCAN+rVV10": -0.1, "CCSD(T) on a cluster": 0.03, "HSE06-D3(BJ)": 0.1, "rev-vdW-DF2": 0.0, "RPBE": 0.53, "ωB97M-V on a cluster": 0.03}, "agreement": "The slab's 3 methods with dispersion disagree on the sign, and span 0.20 eV. RPBE, without dispersion, has the opposite sign to r²SCAN+rVV10. CCSD(T) on a cluster has the opposite sign to r²SCAN+rVV10. ωB97M-V on a cluster has the opposite sign to r²SCAN+rVV10.", "zero_point_term_to_add_eV": {"r²SCAN+rVV10": 0.02}}, {"quantity": "reverse barrier", "definition": "The energy of saddle 1 less that of intermediate 2. It's the largest such rise on the way back from the path's end. Each method takes its own largest such value, among the sound states that it calculated, so in RPBE it's from the path's end to saddle 2.", "eV": {"r²SCAN+rVV10": 0.41, "CCSD(T) on a cluster": 0.33, "HSE06-D3(BJ)": 0.32, "rev-vdW-DF2": 0.31, "RPBE": 0.22, "ωB97M-V on a cluster": 0.29}, "agreement": "The slab's 3 methods with dispersion span 0.10 eV, or 24% of r²SCAN+rVV10's value.", "zero_point_term_to_add_eV": {"r²SCAN+rVV10": -0.03}}, {"quantity": "largest rise", "definition": "Each method's own largest rise from one state to a later one, between the reactants and the products, among the states that it calculated. In r²SCAN+rVV10 it's from intermediate 2 to the products apart.", "eV": {"r²SCAN+rVV10": 0.54, "CCSD(T) on a cluster": 0.39, "HSE06-D3(BJ)": 0.43, "rev-vdW-DF2": 0.38, "RPBE": 0.53, "ωB97M-V on a cluster": 0.41}, "agreement": "The slab's 3 methods with dispersion span 0.16 eV, or 30% of r²SCAN+rVV10's value.", "zero_point_term_to_add_eV": {"r²SCAN+rVV10": -0.05}}, {"quantity": "adsorption energy", "definition": "The energy of the path's start less that of the reactants apart. It's negative where the gas binds, before it reacts. Only places near the reacting sites were searched.", "eV": {"r²SCAN+rVV10": -0.45, "CCSD(T) on a cluster": -0.36, "HSE06-D3(BJ)": -0.33, "rev-vdW-DF2": -0.38, "RPBE": 0.01, "ωB97M-V on a cluster": -0.35}, "agreement": "The slab's 3 methods with dispersion agree on the sign, and span 0.12 eV, or 27% of r²SCAN+rVV10's value.", "zero_point_term_to_add_eV": {"r²SCAN+rVV10": 0.02}}, {"quantity": "reaction energy", "definition": "The energy of the products apart less that of the reactants apart. It's negative where the step releases energy. The surface after was relaxed from this path's end, and may not be in its lowest form.", "eV": {"r²SCAN+rVV10": 0.03, "CCSD(T) on a cluster": -0.01, "HSE06-D3(BJ)": 0.03, "rev-vdW-DF2": 0.0, "RPBE": -0.17, "ωB97M-V on a cluster": 0.06}, "agreement": "The slab's 3 methods with dispersion span 0.03 eV.", "zero_point_term_to_add_eV": {"r²SCAN+rVV10": 0.01}}, {"quantity": "reaction energy before anything leaves", "definition": "The energy of the path's end less that of the reactants apart.", "eV": {"r²SCAN+rVV10": -0.2, "CCSD(T) on a cluster": -0.13, "HSE06-D3(BJ)": -0.03, "rev-vdW-DF2": -0.08, "RPBE": 0.31, "ωB97M-V on a cluster": -0.04}, "agreement": "The slab's 3 methods with dispersion agree on the sign, and span 0.17 eV, or 85% of r²SCAN+rVV10's value. RPBE, without dispersion, has the opposite sign to r²SCAN+rVV10.", "zero_point_term_to_add_eV": {"r²SCAN+rVV10": 0.03}}, {"quantity": "desorption energy of what leaves", "definition": "The energy of the products apart less that of the path's end. It includes the surface's relaxation afterwards, and no barrier to it was searched for.", "eV": {"r²SCAN+rVV10": 0.23, "CCSD(T) on a cluster": 0.13, "HSE06-D3(BJ)": 0.06, "rev-vdW-DF2": 0.08, "RPBE": -0.48, "ωB97M-V on a cluster": 0.1}, "agreement": "The slab's 3 methods with dispersion agree on the sign, and span 0.17 eV, or 74% of r²SCAN+rVV10's value. RPBE, without dispersion, has the opposite sign to r²SCAN+rVV10.", "zero_point_term_to_add_eV": {"r²SCAN+rVV10": -0.03}}], "rate_constants": {"about": "log₁₀ of rates in s⁻¹ over one saddle at one site, by harmonic transition-state theory. Each takes its method's energies, and r²SCAN+rVV10's quantum vibrations of the atoms that the zero-point terms cover, with those under 50 cm⁻¹ raised to that. The spread is that of the methods with dispersion. It isn't the whole error, since tunnelling, other paths, anharmonic motion and the other atoms' entropy are left out. None is given where a barrier is too low for the theory, or from a molecule that the method binds by under 3kT. They haven't been checked against measurements, and aren't rates of growth or etching.", "tables": [{"of": "From the gas over saddle 1. It's for a free site and an ideal gas at 1 Torr, and holds while adsorbed molecules mostly desorb again. None is given where they would mostly fill the site. The products lie above this saddle, so the whole step can be far slower. In RPBE and ωB97M-V on a cluster another of the path's rises is larger, so there the step can be slower than this.", "rates": [{"celsius": 25, "log10_per_second": {"r²SCAN+rVV10": 2.1, "CCSD(T) on a cluster": -0.2, "HSE06-D3(BJ)": -1.4, "rev-vdW-DF2": 0.4, "RPBE": -6.9, "ωB97M-V on a cluster": 0.4}, "spread_in_decades": 3.5}, {"celsius": 250, "log10_per_second": {"r²SCAN+rVV10": 1.8, "CCSD(T) on a cluster": 0.6, "HSE06-D3(BJ)": -0.1, "rev-vdW-DF2": 0.9, "RPBE": -3.3, "ωB97M-V on a cluster": 0.9}, "spread_in_decades": 1.9}, {"celsius": 600, "log10_per_second": {"r²SCAN+rVV10": 1.9, "CCSD(T) on a cluster": 1.1, "HSE06-D3(BJ)": 0.7, "rev-vdW-DF2": 1.3, "RPBE": -1.2, "ωB97M-V on a cluster": 1.3}, "spread_in_decades": 1.2}]}, {"of": "From the path's start over saddle 1. The molecule can desorb instead, so this doesn't rank gases by how readily they react. The products lie above this saddle, so the whole step can be far slower. In ωB97M-V on a cluster another of the path's rises is larger, so there the step can be slower than this.", "rates": [{"celsius": 25, "log10_per_second": {"r²SCAN+rVV10": 5.5, "CCSD(T) on a cluster": 4.8, "HSE06-D3(BJ)": 4.2, "rev-vdW-DF2": 5.1, "RPBE": null, "ωB97M-V on a cluster": 5.5}, "spread_in_decades": 1.3}, {"celsius": 250, "log10_per_second": {"r²SCAN+rVV10": 8.0, "CCSD(T) on a cluster": 7.6, "HSE06-D3(BJ)": 7.3, "rev-vdW-DF2": 7.8, "RPBE": null, "ωB97M-V on a cluster": 8.0}, "spread_in_decades": 0.7}, {"celsius": 600, "log10_per_second": {"r²SCAN+rVV10": 9.4, "CCSD(T) on a cluster": 9.1, "HSE06-D3(BJ)": 8.9, "rev-vdW-DF2": 9.2, "RPBE": null, "ωB97M-V on a cluster": 9.4}, "spread_in_decades": 0.5}]}, {"of": "Backwards from intermediate 2 over saddle 1. The molecule can desorb instead, so this doesn't rank gases by how readily they react.", "rates": [{"celsius": 25, "log10_per_second": {"r²SCAN+rVV10": 7.0, "CCSD(T) on a cluster": 8.3, "HSE06-D3(BJ)": 8.5, "rev-vdW-DF2": 8.6, "RPBE": null, "ωB97M-V on a cluster": 9.0}, "spread_in_decades": 2.0}, {"celsius": 250, "log10_per_second": {"r²SCAN+rVV10": 10.0, "CCSD(T) on a cluster": 10.7, "HSE06-D3(BJ)": 10.8, "rev-vdW-DF2": 10.9, "RPBE": null, "ωB97M-V on a cluster": 11.1}, "spread_in_decades": 1.1}, {"celsius": 600, "log10_per_second": {"r²SCAN+rVV10": 11.6, "CCSD(T) on a cluster": 12.0, "HSE06-D3(BJ)": null, "rev-vdW-DF2": 12.1, "RPBE": null, "ωB97M-V on a cluster": 12.2}}]}]}, "notes": ["Where two minima follow each other on the path, the saddle between them wasn't located. They can differ in conformation or in bonding.", "A separate search over sites and conformers found no product of this equation alone that lies more than 0.05 eV below this path's."], "states": {"about": "All of these are r²SCAN+rVV10's, unless a key names another method. An atom's number is its place in the cell, and a bonded neighbour is any atom within about 1.3 times the sum of the covalent radii, which at a saddle can be a mere contact. Energies count from the surface before the step, with any arriving gas far away. An imaginary wavenumber is from DFT's curvature along a direction that the optimiser's model gave, so its size is roughly a lower limit. Stiff vibrations are the harmonic ones above 1300 cm⁻¹, of the atoms around the reacting bonds alone. A slab's gap and edges are those of the whole thin slab at its k-points, surface states and underside included, so they aren't the material's own. Where a molecule has no bound empty level, its LUMO is a state of its box. The dipole is the whole cell's, and is positive where its positive end is on top. Bader's charges are from VASP's smooth valence density, in basins that critic2 found, and in tests lay up to 0.23 e from those of our DFT code (about 6% of Si's, and 10% of H's). ", "in_order": [{"state": "the surface before the step", "is": "a minimum", "lengths_Å": {"Si74–O78": 1.6}, "bonded_neighbours_Å": {"Si74": "F100 1.56, F103 1.57, F101 1.57, O78 1.60", "O78": "Si74 1.60, Si71 1.63"}, "bader_charges_e": {"Si74": 3.29, "O78": -1.62}, "gap_eV": {"r²SCAN+rVV10": 6.43, "HSE06-D3(BJ)": 7.53}, "band_edges_from_the_vacuum_eV": {"r²SCAN+rVV10": {"highest_filled": -8.19, "lowest_empty": -1.76}, "HSE06-D3(BJ)": {"highest_filled": -9.13, "lowest_empty": -1.6}}, "dipole_e_Å": -0.34, "angles_deg": {"Si74–O78–Si71": 142}}, {"state": "the arriving gas", "is": "a molecule of NOF", "lengths_Å": {"F105–N106": 1.54}, "stiff_vibrations_per_cm": [1976], "bonded_neighbours_Å": {"F105": "N106 1.54", "N106": "O107 1.13, F105 1.54"}, "bader_charges_e": {"F105": -0.39, "N106": 0.9}, "homo_lumo_gap_eV": {"r²SCAN+rVV10": 4.02, "HSE06-D3(BJ)": 5.59}}, {"state": "the path's start", "is": "a minimum", "energy_eV": -0.45, "lengths_Å": {"Si74–F105": 3.69, "O78–N106": 3.25, "F105–N106": 1.62, "Si74–O78": 1.59}, "stiff_vibrations_per_cm": [2062], "bonded_neighbours_Å": {"Si74": "F100 1.56, F101 1.57, F103 1.58, O78 1.59", "O78": "Si74 1.59, Si71 1.63", "F105": "N106 1.62", "N106": "O107 1.12, F105 1.62"}, "bader_charges_e": {"Si74": 3.29, "O78": -1.62, "F105": -0.46, "N106": 0.96, "sum over the atoms from the gas": 0.0}, "gap_eV": {"r²SCAN+rVV10": 3.02, "HSE06-D3(BJ)": 4.66}, "dipole_e_Å": -0.32}, {"state": "saddle 1", "is": "a saddle", "energy_eV": -0.1, "lengths_Å": {"Si74–F105": 2.17, "O78–N106": 3.47, "F105–N106": 1.79, "Si74–O78": 1.62}, "angles_deg": {"N106–F105–Si74": 126, "O78–Si74–F105": 81, "F105–N106–O78": 44, "Si74–O78–N106": 79}, "stiff_vibrations_per_cm": [2165], "bonded_neighbours_Å": {"Si74": "F100 1.57, F101 1.58, F103 1.62, F105 2.17, O78 1.62", "O78": "Si74 1.62, Si71 1.63", "F105": "Si74 2.17", "N106": "O107 1.10"}, "bader_charges_e": {"Si74": 3.29, "O78": -1.62, "F105": -0.58, "N106": 1.04}, "gap_eV": {"r²SCAN+rVV10": 2.81, "HSE06-D3(BJ)": 4.3}, "dipole_e_Å": -0.34}, {"state": "intermediate 1", "is": "a minimum", "energy_eV": -0.39, "lengths_Å": {"Si74–F105": 1.71, "O78–N106": 3.18, "F105–N106": 2.21, "Si74–O78": 1.69}}, {"state": "intermediate 2", "is": "a minimum", "energy_eV": -0.51, "lengths_Å": {"Si74–F105": 1.63, "O78–N106": 2.15, "F105–N106": 3.58, "Si74–O78": 1.78}, "stiff_vibrations_per_cm": [2223], "bonded_neighbours_Å": {"Si74": "F101 1.59, F105 1.63, F103 1.63, F100 1.66, O78 1.78", "O78": "Si71 1.64, Si74 1.78", "F105": "Si74 1.63", "N106": "O107 1.09"}, "bader_charges_e": {"Si74": 3.3, "O78": -1.47, "F105": -0.85, "N106": 1.09}, "gap_eV": {"r²SCAN+rVV10": 2.36, "HSE06-D3(BJ)": 3.69}, "dipole_e_Å": -0.41}, {"state": "saddle 2", "is": "a saddle", "energy_eV": -0.18, "lengths_Å": {"Si74–F105": 1.57, "O78–N106": 1.73, "F105–N106": 3.79, "Si74–O78": 2.43}, "angles_deg": {"N106–F105–Si74": 71, "O78–Si74–F105": 77, "F105–N106–O78": 35, "Si74–O78–N106": 119}, "stiff_vibrations_per_cm": [2052], "bonded_neighbours_Å": {"Si74": "F101 1.56, F105 1.57, F103 1.58, F100 1.58", "O78": "Si71 1.65, N106 1.73", "F105": "Si74 1.57", "N106": "O107 1.12, O78 1.73"}, "bader_charges_e": {"Si74": 3.29, "O78": -1.17, "F105": -0.83, "N106": 0.88}, "gap_eV": {"r²SCAN+rVV10": 2.66, "HSE06-D3(BJ)": 4.26}, "dipole_e_Å": -0.22}, {"state": "the path's end", "is": "a minimum", "energy_eV": -0.2, "lengths_Å": {"Si74–F105": 1.56, "O78–N106": 1.65, "F105–N106": 3.85, "Si74–O78": 2.83}, "stiff_vibrations_per_cm": [1977], "bonded_neighbours_Å": {"Si74": "F105 1.56, F101 1.56, F100 1.57, F103 1.58", "O78": "N106 1.65, Si71 1.66", "F105": "Si74 1.56", "N106": "O107 1.13, O78 1.65"}, "bader_charges_e": {"Si74": 3.29, "O78": -1.11, "F105": -0.83, "N106": 0.82}, "gap_eV": {"r²SCAN+rVV10": 3.0, "HSE06-D3(BJ)": 4.63}, "dipole_e_Å": -0.19}, {"state": "the surface after the step", "is": "a minimum", "lengths_Å": {"O78–N106": 1.52}, "stiff_vibrations_per_cm": [1863], "bonded_neighbours_Å": {"O78": "N106 1.52, Si71 1.66", "N106": "O107 1.15, O78 1.52"}, "bader_charges_e": {"O78": -1.02, "N106": 0.73}, "gap_eV": {"r²SCAN+rVV10": 3.52, "HSE06-D3(BJ)": 5.06}, "band_edges_from_the_vacuum_eV": {"r²SCAN+rVV10": {"highest_filled": -7.75, "lowest_empty": -4.23}, "HSE06-D3(BJ)": {"highest_filled": -8.59, "lowest_empty": -3.53}}, "dipole_e_Å": -0.31}, {"state": "the leaving gas", "is": "a molecule of SiF₄", "lengths_Å": {"Si74–F105": 1.56}, "bonded_neighbours_Å": {"Si74": "F103 1.56, F101 1.56, F100 1.56, F105 1.56", "F105": "Si74 1.56"}, "bader_charges_e": {"Si74": 3.3, "F105": -0.82}, "homo_lumo_gap_eV": {"r²SCAN+rVV10": 10.5, "HSE06-D3(BJ)": 11.51}}]}, "structures": {"about": "Positions in Å of the reacting groups and the atoms that hold them, with the vacuum along +z. The minima and saddles are r²SCAN+rVV10's. The slab is periodic in its plane, so two bonded atoms may be printed a cell apart.", "the path's start": "Si71 10.75 0.34 14.54; Si74 8.88 0.88 16.90; O78 9.48 0.25 15.57; F100 7.81 -0.08 17.52; F101 10.01 1.06 17.97; F103 8.26 2.31 16.69; F105 11.69 -1.52 16.93; N106 10.49 -2.59 16.80; O107 10.54 -3.32 17.65", "saddle 1": "Si71 10.72 0.42 14.56; Si74 9.04 0.82 17.04; O78 9.39 0.44 15.51; F100 7.63 0.36 17.57; F101 10.24 0.86 18.06; F103 8.77 2.41 16.91; F105 9.42 -1.29 17.32; N106 8.37 -2.63 16.77; O107 7.58 -2.78 17.52", "saddle 2": "Si71 10.90 0.35 14.54; Si74 9.14 2.29 17.04; O78 9.78 0.32 15.76; F100 8.71 3.59 17.84; F101 9.43 1.25 18.18; F103 10.44 2.77 16.28; F105 7.88 2.00 16.16; N106 9.83 -1.22 16.56; O107 8.97 -1.30 17.26", "the path's end": "Si71 10.87 0.33 14.54; Si74 9.08 2.63 17.21; O78 9.72 0.30 15.73; F100 8.73 3.94 18.00; F101 9.58 1.59 18.26; F103 10.26 2.99 16.23; F105 7.79 2.15 16.48; N106 9.99 -1.00 16.71; O107 9.13 -1.11 17.44"}, "run_times": ["search for the lowest product with the learned potential PET-MAD and D3(BJ), 3 runs (102 to 107 atoms): 634 to 700 s each on 16 vCPUs (AMD EPYC).", "relaxations with the learned potential PET-MAD and D3(BJ) (104 atoms): 685 s on 8 vCPUs (Intel Xeon).", "search for the step's paths with the learned potential PET-MAD and D3(BJ) (107 atoms): 5,662 s on 16 vCPUs (AMD EPYC).", "starts for a second search with the learned potential PET-MAD and D3(BJ) (107 atoms): 603 s on 8 vCPUs (Intel Xeon).", "searches for saddles and their ends with a learned potential, and not DFT (107 atoms): 111 s on one shared H100.", "single points on a second search's paths with the learned potential PET-MAD and D3(BJ) (107 atoms): 179 s on 4 vCPUs (AMD EPYC).", "first guesses at the step's saddles with the learned potential PET-MAD and D3(BJ) (107 atoms): 591 s on 16 vCPUs (AMD EPYC).", "relaxations with a learned potential, and not DFT (102 atoms): 33 s on one shared H100.", "checks of the proposed structures with the learned potential PET-MAD and D3(BJ) (107 atoms): 54 s on 8 vCPUs (Intel Xeon).", "single points of a molecule or a capped cluster in HSE06-D3(BJ), ωB97M-V, r²SCAN+rVV10, in a triple-zeta basis, in PySCF, 9 runs (3 to 12 atoms): 19 to 136 s each on 8 vCPUs (AMD EPYC, Intel Xeon).", "CCSD(T) of a molecule or a capped cluster in a triple-zeta basis, with MP2 in a quadruple-zeta one, in PySCF, 4 runs (3 to 9 atoms): 12 to 85 s each on 8 vCPUs (AMD EPYC, Intel Xeon).", "CCSD(T) of a molecule or a capped cluster in a triple-zeta basis, with MP2 in a quadruple-zeta one, in PySCF, 5 runs (12 atoms): 325 to 638 s each on 16 vCPUs (AMD EPYC)."]}